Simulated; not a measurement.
{"material": "amorphous SiO₂/largely crystalline HfO₂ with an oxide layer of 50% Dy and 50% Zr, at 3.6×10¹⁴ cations/cm²", "family": "thinner and thicker dipole layers between amorphous silica and largely crystalline hafnia", "design": {"dopant": "Dy", "codopant": "Zr", "share": 50, "cations": 4}, "added_cations_1e14_per_cm2": {"Dy": 1.81, "Zr": 1.81}, "method": "Learned potentials made this structure. NEP89 quenched the two films, and PET-MAD relaxed them, and then, with every mass set to 25 u, melted the middle of the stack at 5000 K, held it at 3200 K for 4.5 ps, cooled it to 1400 K in 9 ps and then to 100 K, and relaxed it. r²SCAN in our DFT code at 500 eV (PAW, Γ point, dipole correction) then relaxed it for up to 12 steps, towards 0.12 eV/Å. Atoms tagged 0 stayed where the potentials put them, and those tagged 2 moved as one body. The undoped stacks' and crystalline oxides' values were calculated beforehand in our DFT code, with the same PAW files. A threshold shift is the vacuum step of a blank, which is the same stack with a layer of HfO₂, less this stack's. The learned potential is poor for open 4f shells, so it melted Y in place of Dy, and only the DFT relaxation tells the two apart. There Dy is trivalent, with its 4f electrons held in the core, so their levels are left out of the gap. The blank's layer has as many cations as this one. What HSE06 adds to the blank is taken from a blank with eight. No cell was tested for whether bonds still join the silica to the hafnia.", "check_against_measurements": "At this dose the method failed its check. With La, Al and Y, mean shifts from the blank were 0.165 V off, where predicting no shift gives 0.166, though the three came out in the measured order. From the stack with no layer, which wasn't the check's zero, they were 0.05 V off. The measured values were interpolated or scaled from other doses, and the other elements and quantities are unchecked at this one. Measured with Dy alone, in other stacks: about −0.25 V from a 1 nm cap, of which an unknown share reached the interface (Van Elshocht et al., Journal of Vacuum Science and Technology B 27, 209, 2009). No measured shift was compared for Zr.", "limits": "There is no silicon channel, gate metal or fixed charge, and the layer was put at the interface by hand. The potentials have no explicit long-range electrostatics. PET-MAD's energies favour large dipoles more than r²SCAN's do, so it probably exaggerates differences between layers. The slab's free faces can set its gap. The melt's height is fixed by an assumed volume for each oxide, which the added thickness mostly repeats.", "note": "This is one small glass. Its step scatters from glass to glass by 0.6 to 1.2 V, depending on the layer, so only the mean of many is a prediction. A state's shares are as our DFT code divides it among the atoms, and another division would give other shares.", "caution": "Some of these results are doubtful; see the notes after them.", "zero_of_the_shifts": "The blank only adds HfO₂ to HfO₂, which should shift nothing, yet its vacuum step lies 0.21 ± 0.05 V from that of the stack with no layer, for an unknown cause. So the zero of these shifts is unsure by about that much, and those from the blank were mostly more negative than the measured ones. This layer's mean shift is negative from the blank and positive from the stack with no layer, so the calculation doesn't show which way it moves a threshold.", "threshold_shift_of_all_cells_V": {"mean": -0.064, "standard_error": 0.065, "cells": 128, "mean_from_the_stack_with_no_layer": 0.15}, "r2SCAN": {"vacuum_step_hafnia_less_silica_eV": -2.152, "slab_gap_eV": 3.781, "highest_filled_state_shares": {"Si": 0.03, "O": 0.95, "Hf": 0.0, "Dy": 0.01, "Zr": 0.01}, "lowest_empty_state_shares": {"Si": 0.0, "O": 0.4, "Hf": 0.6, "Dy": 0.0, "Zr": 0.0}, "threshold_shift_V": 0.194, "largest_force_left_eV_per_angstrom": 0.068, "dopants": {"Dy": {"effective_coordination_number": 4.77, "oxygen_bond_angstrom": 2.261, "share_of_its_oxygens_on_Si": 0.55, "share_of_its_oxygens_on_Hf": 0.55}, "Zr": {"effective_coordination_number": 4.74, "oxygen_bond_angstrom": 2.037, "share_of_its_oxygens_on_Si": 0.44, "share_of_its_oxygens_on_Hf": 0.56}}, "Si_O_Si_bridges": 42, "oxygens_on_one_Si": 12, "O_O_bonds": 0}, "structure_from_the_learned_potentials": {"cell_angstrom": [10.5, 10.5, 28.0], "elements": "Si Si Si O Si O Si O O O O Si Si Si Si O O Si O Si Si O O Si O Si O O Si O O Si O Si O Si Si O Si Si Si O O O O O O O O Si O O O O Si O O O O O O O O O O O O O O O O O O Hf Hf O O O O O O O O O Hf O O O O O O O O Hf O O O Hf O Hf O O Hf O Hf Hf Hf O O O Hf O O Hf Hf O O Hf O O Hf Hf O O O Hf Hf O O Hf Hf O Hf O O O O Hf Hf O O Hf O O O O O O Dy Dy Zr O Zr O O", "tags": "10111100011101110101110110100110100001000111000001010100100100000101011121111211211122212221211122121122112222222211222211212111121121211212122111111111111", "positions_angstrom": [[2.709, 7.444, 12.135], [4.583, 10.281, 6.229], [4.631, 6.252, 10.526], [0.891, 0.46, 10.98], [4.059, 1.435, 13.113], [8.136, 3.72, 10.207], [7.96, 3.932, 8.614], [3.571, 0.845, 5.471], [2.392, 4.998, 7.733], [3.851, 4.66, 13.133], [5.86, 6.94, 9.756], [9.035, 5.993, 11.858], [2.43, 1.911, 5.988], [6.42, 10.171, 14.087], [4.393, 3.212, 10.545], [3.15, 0.572, 9.943], [4.439, 0.126, 7.832], [2.522, 4.522, 12.232], [9.932, 1.533, 7.487], [8.411, 3.359, 11.774], [9.846, 0.764, 11.25], [4.344, 7.066, 11.915], [4.771, 2.489, 9.009], [2.363, 10.342, 11.149], [5.171, 4.686, 10.723], [3.667, 1.329, 8.633], [3.322, 6.335, 9.644], [2.744, 3.464, 5.56], [8.448, 7.494, 6.786], [2.108, 3.514, 16.825], [3.096, 0.274, 12.524], [3.612, 7.319, 6.516], [3.258, 2.21, 14.281], [7.721, 10.218, 6.047], [0.664, 5.128, 5.867], [2.115, 6.365, 8.564], [6.062, 6.389, 8.254], [1.353, 3.765, 13.024], [2.249, 4.91, 6.108], [8.604, 1.15, 8.341], [9.87, 1.815, 5.883], [2.844, 3.676, 10.811], [9.447, 8.598, 10.556], [9.062, 6.118, 10.242], [9.361, 3.34, 5.546], [0.924, 1.578, 5.418], [7.606, 2.42, 8.156], [9.434, 7.773, 8.063], [8.337, 8.736, 5.745], [9.834, 7.386, 9.565], [4.711, 6.505, 7.394], [4.697, 2.206, 11.803], [7.852, 10.403, 7.66], [5.257, 0.821, 14.043], [9.651, 4.77, 6.289], [9.295, 4.494, 7.862], [0.814, 6.744, 9.391], [6.132, 10.405, 5.702], [3.072, 6.178, 5.46], [10.081, 7.008, 12.589], [4.128, 8.732, 5.93], [7.008, 7.414, 7.479], [8.808, 6.131, 5.955], [6.715, 4.896, 8.244], [2.352, 7.602, 7.525], [9.479, 10.348, 12.565], [8.712, 0.802, 5.304], [2.383, 8.709, 11.132], [2.51, 1.845, 7.615], [8.999, 0.746, 9.855], [7.583, 6.625, 12.329], [7.063, 3.339, 12.607], [8.634, 1.723, 22.623], [3.367, 6.924, 18.624], [8.367, 0.26, 18.548], [4.453, 6.899, 16.918], [4.231, 10.306, 16.833], [8.604, 3.474, 20.668], [2.134, 5.347, 18.534], [0.949, 5.606, 15.25], [0.95, 8.709, 22.696], [4.558, 8.677, 19.014], [7.024, 7.354, 17.495], [1.454, 0.318, 17.914], [4.759, 5.211, 21.153], [8.638, 8.715, 22.632], [8.602, 10.462, 20.676], [2.204, 7.848, 13.603], [5.879, 3.464, 20.856], [3.389, 1.715, 22.635], [8.607, 6.973, 20.667], [7.415, 2.05, 17.929], [0.634, 6.967, 20.867], [3.445, 3.597, 18.364], [6.441, 5.226, 15.257], [9.915, 5.221, 19.031], [3.39, 8.706, 22.623], [7.348, 6.964, 22.249], [4.154, 1.704, 18.862], [10.014, 5.219, 21.154], [7.508, 5.029, 18.269], [10.153, 7.038, 17.131], [7.343, 3.469, 22.249], [3.355, 6.944, 20.675], [8.664, 6.844, 18.505], [3.209, 10.358, 18.534], [10.014, 8.714, 21.166], [3.349, 10.468, 20.678], [3.35, 3.455, 20.669], [3.388, 5.202, 22.629], [10.015, 1.716, 21.161], [0.948, 1.717, 22.691], [0.945, 5.217, 22.687], [7.346, 10.466, 22.257], [5.564, 8.687, 16.954], [9.098, 8.516, 14.299], [0.627, 3.466, 20.87], [2.099, 10.462, 22.266], [6.199, 8.712, 22.68], [0.628, 10.464, 20.883], [5.934, 5.402, 17.061], [8.467, 8.573, 12.37], [6.193, 5.215, 22.678], [2.066, 8.383, 18.344], [8.635, 5.223, 22.62], [0.642, 5.134, 17.165], [8.772, 3.424, 18.468], [0.307, 1.535, 14.745], [9.718, 1.715, 19.112], [2.098, 6.958, 22.26], [0.462, 7.37, 14.411], [9.854, 3.698, 16.856], [4.758, 1.716, 21.158], [9.481, 8.801, 18.981], [6.196, 1.722, 22.682], [4.955, 3.553, 17.032], [6.649, 10.149, 17.792], [4.766, 8.71, 21.156], [0.44, 9.166, 17.437], [5.874, 10.465, 20.872], [0.706, 9.11, 15.483], [2.098, 3.462, 22.257], [5.88, 6.961, 20.858], [4.644, 5.215, 19.008], [1.988, 6.016, 11.828], [5.958, 8.972, 15.069], [6.789, 9.588, 12.646], [7.571, 0.532, 14.892], [5.966, 5.087, 13.204], [5.721, 1.474, 16.641], [1.543, 3.018, 14.814], [9.31, 4.556, 12.423], [9.57, 0.01, 14.806], [9.504, 2.194, 11.867], [9.361, 10.398, 16.88]]}, "structure_after_r2SCAN": {"cell_angstrom": [10.5, 10.5, 28.0], "elements": "Si Si Si O Si O Si O O O O Si Si Si Si O O Si O Si Si O O Si O Si O O Si O O Si O Si O Si Si O Si Si Si O O O O O O O O Si O O O O Si O O O O O O O O O O O O O O O O O O Hf Hf O O O O O O O O O Hf O O O O O O O O Hf O O O Hf O Hf O O Hf O Hf Hf Hf O O O Hf O O Hf Hf O O Hf O O Hf Hf O O O Hf Hf O O Hf Hf O Hf O O O O Hf Hf O O Hf O O O O O O Dy Dy Zr O Zr O O", "tags": "10111100011101110101110110100110100001000111000001010100100100000101011121111211211122212221211122121122112222222211222211212111121121211212122111111111111", "positions_angstrom": [[2.668, 7.445, 12.119], [4.583, 10.281, 6.229], [4.621, 6.278, 10.516], [0.868, 0.482, 10.977], [3.972, 1.482, 13.093], [8.084, 3.712, 10.214], [7.96, 3.932, 8.614], [3.571, 0.845, 5.471], [2.392, 4.998, 7.733], [3.762, 4.654, 13.094], [5.856, 6.958, 9.753], [8.978, 5.968, 11.839], [2.43, 1.911, 5.988], [6.363, 10.228, 13.974], [4.361, 3.236, 10.51], [3.137, 0.574, 9.939], [4.439, 0.126, 7.832], [2.461, 4.529, 12.152], [9.932, 1.533, 7.487], [8.325, 3.335, 11.779], [9.819, 0.77, 11.237], [4.311, 7.065, 11.92], [4.771, 2.489, 9.009], [2.337, 10.354, 11.137], [5.146, 4.704, 10.713], [3.667, 1.329, 8.633], [3.314, 6.363, 9.644], [2.744, 3.464, 5.56], [8.448, 7.494, 6.786], [1.985, 3.561, 16.75], [3.036, 0.293, 12.528], [3.612, 7.319, 6.516], [3.19, 2.241, 14.288], [7.721, 10.218, 6.047], [0.664, 5.128, 5.867], [2.115, 6.365, 8.564], [6.062, 6.389, 8.254], [1.288, 3.726, 12.89], [2.249, 4.91, 6.108], [8.604, 1.15, 8.341], [9.87, 1.815, 5.883], [2.813, 3.718, 10.723], [9.422, 8.557, 10.547], [9.05, 6.081, 10.225], [9.361, 3.34, 5.546], [0.924, 1.578, 5.418], [7.606, 2.42, 8.156], [9.434, 7.773, 8.063], [8.337, 8.736, 5.745], [9.824, 7.353, 9.554], [4.711, 6.505, 7.394], [4.609, 2.24, 11.785], [7.852, 10.403, 7.66], [5.211, 0.893, 13.99], [9.651, 4.77, 6.289], [9.295, 4.494, 7.862], [0.803, 6.715, 9.383], [6.132, 10.405, 5.702], [3.072, 6.178, 5.46], [10.017, 6.98, 12.583], [4.128, 8.732, 5.93], [7.008, 7.414, 7.479], [8.808, 6.131, 5.955], [6.715, 4.896, 8.244], [2.352, 7.602, 7.525], [9.455, 10.312, 12.518], [8.712, 0.802, 5.304], [2.365, 8.722, 11.126], [2.51, 1.845, 7.615], [8.982, 0.731, 9.85], [7.518, 6.613, 12.273], [6.972, 3.316, 12.608], [8.489, 1.82, 22.491], [3.266, 7.019, 18.488], [8.252, 0.354, 18.402], [4.347, 6.989, 16.784], [4.127, 10.405, 16.7], [8.459, 3.571, 20.536], [2.038, 5.45, 18.39], [0.863, 5.587, 15.132], [0.804, 8.806, 22.564], [4.46, 8.771, 18.882], [6.917, 7.449, 17.379], [1.348, 0.414, 17.793], [4.613, 5.309, 21.021], [8.492, 8.813, 22.5], [8.456, 10.56, 20.544], [2.131, 7.829, 13.585], [5.733, 3.562, 20.724], [3.243, 1.813, 22.503], [8.462, 7.071, 20.535], [7.308, 2.137, 17.753], [0.489, 7.065, 20.735], [3.348, 3.682, 18.237], [6.393, 5.28, 15.182], [9.806, 5.313, 18.896], [3.244, 8.804, 22.491], [7.203, 7.062, 22.117], [4.04, 1.796, 18.762], [9.869, 5.317, 21.022], [7.394, 5.134, 18.171], [10.057, 7.108, 16.961], [7.197, 3.566, 22.117], [3.21, 7.042, 20.543], [8.568, 6.941, 18.357], [3.107, 10.455, 18.398], [9.869, 8.812, 21.034], [3.203, 10.566, 20.546], [3.204, 3.553, 20.537], [3.242, 5.3, 22.497], [9.87, 1.814, 21.029], [0.802, 1.815, 22.559], [0.8, 5.314, 22.555], [7.2, 10.564, 22.125], [5.457, 8.782, 16.823], [8.994, 8.524, 14.245], [0.481, 3.564, 20.738], [1.954, 10.56, 22.134], [6.054, 8.81, 22.548], [0.482, 10.562, 20.751], [5.829, 5.5, 16.958], [8.389, 8.565, 12.31], [6.048, 5.313, 22.546], [1.971, 8.481, 18.228], [8.49, 5.321, 22.488], [0.529, 5.174, 17.054], [8.632, 3.507, 18.331], [0.22, 1.596, 14.658], [9.586, 1.815, 18.986], [1.952, 7.056, 22.128], [0.367, 7.392, 14.378], [9.72, 3.766, 16.73], [4.612, 1.814, 21.026], [9.383, 8.883, 18.855], [6.05, 1.819, 22.55], [4.854, 3.642, 16.92], [6.545, 10.256, 17.622], [4.62, 8.808, 21.024], [0.352, 9.258, 17.321], [5.728, 10.563, 20.74], [0.636, 9.188, 15.376], [1.953, 3.56, 22.125], [5.735, 7.058, 20.726], [4.535, 5.318, 18.889], [1.938, 6.031, 11.781], [5.861, 9.03, 14.936], [6.74, 9.651, 12.533], [7.517, 0.571, 14.779], [5.89, 5.093, 13.136], [5.621, 1.56, 16.436], [1.443, 3.082, 14.725], [9.21, 4.538, 12.439], [9.515, 0.049, 14.694], [9.412, 2.167, 11.889], [9.274, 10.473, 16.767]]}, "notes_on_the_results": {"known_limit": "Where our DFT code holds a lanthanide's 4f shell in the core, it uses pslibrary's PAW files with an added f projector. That projector was set by agreement with VASP, so a repeat in VASP isn't wholly independent. "}, "run_times": ["melt and quench of 2 cells with the learned potential PET-MAD, 64 runs (155 atoms): 1,913 to 5,503 s each on 4 vCPUs (AMD EPYC, Intel Xeon).", "r²SCAN relaxation in our DFT code, 128 runs (155 atoms): 96 to 713 s each on 16 vCPUs (AMD EPYC, Intel Xeon).", "HSE06 single point in our DFT code, 4 runs (155 atoms): 552 to 812 s each on 16 vCPUs (AMD EPYC)."]}